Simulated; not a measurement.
{"formula": "SrHBr", "space_group": "P4/nmm", "property": "effective masses", "method": {"name": "r²SCAN without spin–orbit coupling or phonons, as the bare bands' conductivity masses, averaged over each edge's carriers at 300 K", "program": "The DFT code and BoltzTraP2 26.3.1", "known_error": "In our tests against HSE06 with spin–orbit coupling, r²SCAN's mean masses were 8% off for the electrons of 12 semiconductors and 13% off for the holes of nine, which were mostly too light."}, "notes": ["A carrier's mass is the harmonic mean over directions.", "The distance to the next band is the least at one k-point, among the states within 0.1 eV of the edge.", "The remaining notes are on the crystal's structure and ground state.", "The gap in r²SCAN is typically 20 to 30% too narrow, by our tests."], "values": {"electron_mass_mₑ": 0.54, "electron_masses_by_direction_mₑ": {"in the ab plane": 0.45, "along c": 0.88}, "electron_density_of_states_mass_mₑ": 0.55, "effective_density_of_conduction_states_at_300_K_per_cm3": 1e+19, "conduction_bottom_at": "Z", "distance_to_the_next_conduction_band_eV": 0.62, "hole_mass_mₑ": 0.95, "hole_masses_by_direction_mₑ": {"in the ab plane": 1.9, "along c": 0.47}, "hole_density_of_states_mass_mₑ": 1.1, "effective_density_of_valence_states_at_300_K_per_cm3": 3e+19, "valence_top_at": "Z", "distance_to_the_next_valence_band_eV": 0.24}, "structure": {"origin_choice": 2, "cell": {"a": 4.225, "c": 7.329}, "sites": [["Sr", "2c", 0.25, 0.25, 0.1866], ["H", "2a", 0.75, 0.25, 0], ["Br", "2c", 0.25, 0.25, 0.6531]], "relaxed_in": "r²SCAN", "starting_structure": "a calculated one from the Materials Project"}, "ground_state": {"method": "r²SCAN", "program": "dft", "energy_above_hull_meV_per_atom": 0, "magnetic_order": "none"}, "run_times": {"this_property": ["r²SCAN single point with band energies, 4 runs (6 atoms, 64 k-points): from 5 s (bands at 20 k-points) to 12 s (bands at 196 k-points) on 4 vCPUs (AMD EPYC), summing to 31 s.", "r²SCAN single point with band energies, 2 runs (6 atoms, 64 k-points, bands at 320 k-points): 5 to 6 s each on 16 vCPUs (AMD EPYC).", "BoltzTraP2, band interpolation and Boltzmann transport (6 atoms, 4 bands, 390 irreducible k-points): 17 s on 4 vCPUs (AMD EPYC).", "Together these used 6.1 vCPU-minutes."]}}